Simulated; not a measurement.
{"formula": "Sc3GaAl", "space_group": "Cmcm", "property": "orbital make-up of the electronic states", "method": {"name": "r²SCAN, with Löwdin's projections of the states", "program": "our DFT code", "known_error": "In our tests on 61 crystals, our DFT code and VASP agreed within 0.05 eV on a centre and 1 point on a share nine times in ten, but another choice of orbitals often changes a share by 10 to 60% of itself, and typically moves a centre by 0.1 eV, or by 0.3 for an early metal's d and 0.7 for a metal's p."}, "notes": ["Our DFT code projects the states on free atoms' orbitals, made orthogonal by Löwdin's method, and our own script averages over energy, so counts and shares are approximate.", "A shell's centre is the mean energy of the middle 80% of its filled states, over all its element's atoms, and its marks are the means around their 10% and 90% points. Its count includes its share of the bonds, so a formally empty shell has one too.", "Energies are from the Fermi level, and states are counted down to −17 eV. A shell may have gaps between its marks, so its centre is a mean and needn't be a level. Weight in a distant band can pull a mark far out, and the centre too.", "Densities of states are of both spins, and are converged to about 5%, except beside narrow peaks and in dips. Those at the Fermi level are averaged over about 0.1 eV, so beside a steep edge they take in its tail.", "The rest of the states lies in shells that aren't named, such as most elements' outer s, or in no orbital, as between the atoms. Most metals' empty p shells aren't projected on, so their neighbours' counts and shares take in part of that weight.", "The d shell of Sc is wide enough to take in part of the neighbours' states, so its weight in the filled states and at the Fermi level can be too high.", "The remaining notes are on the crystal's structure and ground state.", "r²SCAN can give a metal moments that are too large, or that the real one lacks, and can choose the wrong order."], "caution": "The crystal's structure or ground state is in some doubt; see the notes after the results.", "structure": {"cell": {"a": 4.769, "b": 17.741, "c": 4.764}, "sites": [["Sc", "4c", 0, 0.0594, 0.25], ["Sc", "4c", 0, 0.2498, 0.25], ["Sc", "4c", 0, 0.4393, 0.25], ["Ga", "4c", 0, 0.654, 0.25], ["Al", "4c", 0, 0.8462, 0.25]], "relaxed_in": "r²SCAN", "starting_structure": "a calculated one from the Alexandria database"}, "values": {"filled_shells": {"Sc 3d": {"electrons_per_atom": 1.9, "centre_eV": -1.46, "lower_mark_eV": -4.3, "upper_mark_eV": -0.3}, "Ga 4s": {"electrons_per_atom": 1.2, "centre_eV": -6.63, "lower_mark_eV": -8.0, "upper_mark_eV": -3.6}, "Ga 4p": {"electrons_per_atom": 2.5, "centre_eV": -2.51, "lower_mark_eV": -5.3, "upper_mark_eV": -0.9}, "Al 3p": {"electrons_per_atom": 2.4, "centre_eV": -2.35, "lower_mark_eV": -5.7, "upper_mark_eV": -0.7}}, "states_at_the_fermi_level_per_eV_per_atom": 0.47, "mean_states_per_eV_per_atom_in_ranges_from_the_fermi_level": {"−1.5 to 0 eV": 0.66, "−0.3 to 0 eV": 0.56, "0 to 0.3 eV": 0.4, "0 to 1.5 eV": 1.04}, "shares_at_the_fermi_level_percent": {"Sc 3d": 74, "Al 3p": 9, "Ga 4p": 7, "Ga 4s": 1, "the rest": 9}, "states_at_the_fermi_level_per_eV_per_atom_of_its_element": {"Sc 3d": 0.58, "Ga 4s": 0.013, "Ga 4p": 0.17, "Al 3p": 0.21}}, "ground_state": {"method": "r²SCAN", "program": "our DFT code", "energy_above_hull_meV_per_atom": 83, "magnetic_order": "ferromagnetic", "kind_of_order_is_decided_in_this_method": false}, "notes_on_the_results": {"notes": ["Within 1.5 eV of the Fermi level the density of states, per eV and atom and averaged over about 0.1 eV, is highest (1.75) at +1.45 eV. Within 1.5 eV of the Fermi level it is lowest (0.38) at +0.15 eV.", "The remaining notes are on the crystal's structure and ground state.", "The magnetic order is undecided, since the lowest states are too close to rank with confidence."]}, "run_times": {"this_property": ["Our DFT code, r²SCAN single point with density of states (10 atoms, 8×8×8 k-mesh, 14×14×14 k-mesh for the density of states, spin-polarised): 2.4 min on 16 vCPUs (Intel Xeon)."]}}